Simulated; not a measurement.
{"formula": "Sc4MnRu5", "space_group": "P4/mmm", "property": "magnetic ground state among collinear orders", "method": {"name": "r²SCAN", "program": "dft", "known_error": "On metals of V to Ni other than oxides and halides in our tests, it told rightly whether a magnet has a net moment or is an antiferromagnet in 82 of 96, made strong magnets' net moments 14% too large on average, and gave moments to 13 of 22 that have no magnetic order. Its competing phases and elements may have used any of our builds. Put on one zero, their energies agreed within 0.13 meV per atom in nine of ten, but about one magnetic run in fifty ended in another state."}, "notes": ["The moments are spins alone, and a site's is that within a sphere whose radius is about 0.4 of its atom's shortest bond.", "Plain r²SCAN's moments in the antiferromagnetic metals that we tested were about right where the measured ones are large, but 1 to 2 μB too high where those are about 2 μB or less. Plain r²SCAN also gives moments, small or large, to many metals that have no magnetic order."], "caution": "Some of these results are doubtful; see the notes after them.", "values": {"magnetic_order": "antiferromagnetic", "kind_of_order_is_decided_in_this_method": true, "net_moment_μB_per_formula_unit": 0.0, "site_moments_μB": {"Mn": [3.39, -3.39]}, "list_of_orders": [{"order": "the ground state's order (spins opposed in half of the Mn–Mn pairs at 3.16 Å, all at 4.46 Å and none at 15.76 Å)", "energy_meV_per_magnetic_atom": -74}, {"order": "spins opposed in half of the Mn–Mn pairs at 3.16 Å, all at 4.46 Å and all at 15.76 Å", "energy_meV_per_magnetic_atom": -62}, {"order": "parallel spins", "energy_meV_per_magnetic_atom": 0}, {"order": "spins opposed in half of the Mn–Mn pairs at 3.16 Å, half at 4.46 Å and none at 15.76 Å", "energy_meV_per_magnetic_atom": 1.1}, {"order": "spins opposed in all of the Mn–Mn pairs at 3.16 Å, none at 4.46 Å and none at 15.76 Å", "energy_meV_per_magnetic_atom": 5.8}]}, "structure": {"cell": {"a": 3.156, "c": 15.758}, "sites": [["Sc", "2g", 0, 0, 0.1951], ["Sc", "2g", 0, 0, 0.3982], ["Mn", "1a", 0, 0, 0], ["Ru", "1d", 0.5, 0.5, 0.5], ["Ru", "2h", 0.5, 0.5, 0.0881], ["Ru", "2h", 0.5, 0.5, 0.2948]], "relaxed_in": "r²SCAN", "starting_structure": "a calculated one from the Alexandria database"}, "ground_state": {"method": "r²SCAN", "program": "dft", "energy_above_hull_meV_per_atom": 22}, "notes_on_the_results": {"notes": ["By their coarse meshes of k-points, the list's energies can be several meV off.", "Spins are opposed in half of the Mn–Mn pairs at 3.16 Å and in all at 4.46 Å. The spins form alternating (100) layers, 3.2 Å apart.", "This is the lowest state found from eight collinear starts. The list's distances and energies, per Mn, are from rougher runs with fewer k-points, on the structure relaxed from parallel spins. With the two compared states relaxed and with the full k-points, this state lies 87 meV per Mn below parallel spins. The list leaves out further states, from +11.3 up."]}}